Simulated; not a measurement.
{"formula": "CuGaS2", "space_group": "I-42d", "property": "core-level binding energy in X-ray photoemission", "of": {"line": "Cu 2p3/2"}, "method": {"name": "HSE06 without the valence electrons' spin–orbit coupling, with a core electron taken out of one atom in a supercell of 64 atoms, and the valence electrons relaxed (ΔSCF)", "program": "dft", "known_error": "In our tests without moments, this calculation in HSE06 put 15 measured lines of elements past Ti too low by 0.4 to 2.8 eV, so only differences between one element's crystals should be set against measurements."}, "notes": ["The hole leaves the supercell charged. The DFT code adds 0.26 eV for its periodic images, with the electrons' permittivity of 7.4 that it gives in r²SCAN.", "Counted from the valence band's top, an energy tells as much of that top as of the atom's charge, and a spectrum that is counted from the Fermi level would lie higher.", "The energies are the calculation's own, with no measured line to set their scale. In the supercell, the DFT code's search for a lower state of the electrons was off. Satellites, vibrations and surfaces are left out.", "The remaining notes are on the crystal's structure and ground state.", "r²SCAN puts Cu's and Ag's filled d levels too high, so such a compound's gap is typically 0.6 to 1.1 eV too narrow, and can close."], "structure": {"cell": {"a": 5.319, "c": 10.511}, "sites": [["Cu", "4a", 0, 0, 0], ["Ga", "4b", 0, 0, 0.5], ["S", "8d", 0.25, 0.25, 0.125]], "relaxed_in": "r²SCAN", "starting_structure": "a measured one from the Crystallography Open Database"}, "values": {"binding_energy_from_the_valence_band_top_eV": 929.52, "counted_from": "the valence band's top"}, "ground_state": {"method": "r²SCAN", "program": "dft", "energy_above_hull_meV_per_atom": 0, "magnetic_order": "none"}, "notes_on_the_results": {"notes": ["The same calculation in plain r²SCAN gives 935.53 eV. Part of that difference is the core's own, and alike in all of the element's crystals."]}, "run_times": {"this_property": ["HSE06 single point (8 atoms, 72 k-points): 18 s on 16 vCPUs (AMD EPYC).", "r²SCAN DFPT permittivity and Born charges with their ground state (8 atoms, 147 k-points, 147-point k-mesh for the density and further k-points of its own for the field's response): 20 s on 16 vCPUs (AMD EPYC).", "pydefect, image-charge correction: 1 s on 4 vCPUs (AMD EPYC).", "HSE06 ΔSCF core-level binding energy from a ground state and a spin-polarised core-hole run (64 atoms, 9 k-points): 27 min on 32 vCPUs (AMD EPYC).", "r²SCAN single point (8 atoms, 72 k-points): 8 s on 4 vCPUs (AMD EPYC).", "r²SCAN ΔSCF core-level binding energy from a ground state and a spin-polarised core-hole run (64 atoms, 9 k-points): 85 s on 16 vCPUs (AMD EPYC).", "Together these used 15 vCPU-hours."]}}